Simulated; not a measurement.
{"material": "amorphous Ga₀.₇Al₀.₃O₁.₅ on Ge", "family": "amorphous insulators on silicon, germanium and other cubic channels", "design": {"channel": "Ge", "host": "Ga", "guest": "Al", "share": 0.3, "nitrogen": 0}, "what": "one cell of amorphous Ga₀.₇Al₀.₃O₁.₅", "formula": "Al15Ga35O75", "method": "Quenched from the melt with the learned potential PET-MAD, which also gave the vibrations, and relaxed with its cell in r²SCAN (our DFT code). The gap with vibrations is from one snapshot, so its difference from the gap at rest is noisy. A gap is at Γ. It passes over one filled level for every 20 anions, and up to as many empty ones that are spread over fewer than ten atoms. The optical permittivity is from r²SCAN in VASP.", "check_against_measurements": {"summary": "This method failed its check, against internal photoemission from one group on 12 channels and photoemission from seven groups on silicon. Between channels, a change in the insulator's conduction edge over the channel's valence edge was 0.68 eV off (root mean square), where 0.5 was allowed and predicting no change gives 0.70. A change of insulator was 0.69 eV off for electrons, against 0.64, and 0.87 for holes, against 0.92. Without silica, both were about twice as far off as predicting no change. Against internal photoemission, the conduction edges of insulators other than silica lay 0.5 eV too low on silicon, on average, and 0.5 eV too high on germanium. Barriers for holes were 0.7 eV too high on average, and Al₂O₃'s and HfO₂'s on silicon 0.9 to 2.3 eV too high. Nine of the alloy channels weren't compared, SiGe among them. The channel's gap, which the barrier for electrons subtracts, is unchecked, as are the density, the permittivity and the bonds.", "properties": {}}, "caveats": ["By our own rule, a cell is partly crystallised if its cations' strongest Bragg peak is over half a perfect crystal's. Glassy ones have 0.15 to 0.4 of it, and some lie between.", "The hybrid's gaps of these glasses can miss those of real films by about 2 eV either way. Silica's is 9.9 eV against a measured 8.9 (Afanas'ev and Stesmans, 2000)."], "quench_ps": 15.0, "partly_crystallised": false, "density_g_cm3": 4.408, "optical_permittivity_zz": 3.151, "gap_ev": {"r2scan": 3.006, "hse06": 4.153, "dielectric_dependent_pbe0": 5.576, "dielectric_dependent_pbe0_with_vibrations": 5.328}, "cations": {"Al": {"anions_around": 4.4, "median_bond_angstrom": 1.796}, "Ga": {"anions_around": 4.429, "median_bond_angstrom": 1.871}}, "largest_force_left_ev_angstrom": 0.041, "structure_from_learned_potential": {"lattice_angstrom": [[11.565, 0.0, 0.0], [0.0, 11.565, 0.0], [0.0, 0.0, 11.565]], "sites_fractional": [["Ga", 0.5358, 0.9672, 0.2774], ["O", 0.9811, 0.9204, 0.3903], ["O", 0.9369, 0.089, 0.8872], ["O", 0.7845, 0.6981, 0.0215], ["Ga", 0.7757, 0.5735, 0.6752], ["Al", 0.034, 0.5482, 0.8283], ["O", 0.6346, 0.4018, 0.1525], ["Ga", 0.8306, 0.3056, 0.3827], ["Ga", 0.6037, 0.3635, 0.5403], ["Ga", 0.3849, 0.9264, 0.8319], ["Ga", 0.2886, 0.0037, 0.1199], ["O", 0.1094, 0.026, 0.0597], ["O", 0.78, 0.2222, 0.7226], ["O", 0.3298, 0.2116, 0.4154], ["O", 0.267, 0.169, 0.1196], ["Ga", 0.0346, 0.8492, 0.7732], ["Ga", 0.9902, 0.477, 0.5493], ["O", 0.9391, 0.3308, 0.5012], ["Al", 0.8761, 0.2195, 0.1122], ["Ga", 0.3771, 0.3814, 0.6798], ["O", 0.6485, 0.0815, 0.8676], ["Ga", 0.7999, 0.5498, 0.9528], ["O", 0.6211, 0.9821, 0.1194], ["O", 0.1424, 0.7512, 0.3222], ["O", 0.9129, 0.6791, 0.3508], ["O", 0.8657, 0.5611, 0.8064], ["O", 0.5357, 0.7395, 0.0637], ["Ga", 0.3155, 0.2, 0.841], ["O", 0.0502, 0.4618, 0.6908], ["O", 0.0154, 0.2769, 0.0969], ["Ga", 0.4899, 0.9739, 0.5812], ["O", 0.3291, 0.7647, 0.8567], ["O", 0.2027, 0.4277, 0.0532], ["Ga", 0.8939, 0.2213, 0.6151], ["O", 0.2744, 0.6634, 0.6374], ["O", 0.572, 0.6347, 0.8037], ["O", 0.177, 0.8791, 0.5381], ["O", 0.7112, 0.2604, 0.482], ["O", 0.8246, 0.2242, 0.2519], ["Al", 0.3124, 0.4663, 0.9319], ["Ga", 0.5505, 0.0576, 0.9968], ["O", 0.8674, 0.1015, 0.5116], ["O", 0.7221, 0.6209, 0.2347], ["Ga", 0.5712, 0.1797, 0.7473], ["Ga", 0.3078, 0.805, 0.5716], ["Ga", 0.413, 0.6612, 0.1317], ["Ga", 0.6752, 0.7523, 0.1499], ["Al", 0.6372, 0.3259, 0.997], ["Al", 0.7856, 0.5986, 0.3862], ["Ga", 0.2692, 0.5773, 0.4937], ["O", 0.012, 0.6009, 0.9786], ["O", 0.2046, 0.5367, 0.8463], ["O", 0.4245, 0.1057, 0.7804], ["O", 0.7397, 0.7309, 0.6755], ["O", 0.5885, 0.3099, 0.8448], ["O", 0.9572, 0.8618, 0.9247], ["Al", 0.2321, 0.6705, 0.7824], ["O", 0.8509, 0.5589, 0.5348], ["O", 0.0243, 0.4, 0.8938], ["Ga", 0.5145, 0.6941, 0.3749], ["Al", 0.1772, 0.7622, 0.173], ["O", 0.7722, 0.9028, 0.4931], ["O", 0.5411, 0.2116, 0.0551], ["O", 0.2746, 0.4815, 0.3525], ["O", 0.3699, 0.9178, 0.6675], ["Al", 0.6959, 0.7873, 0.5393], ["Al", 0.7605, 0.4806, 0.1878], ["O", 0.1024, 0.564, 0.4773], ["Al", 0.3404, 0.0783, 0.3549], ["Ga", 0.1014, 0.3288, 0.7735], ["O", 0.9586, 0.9382, 0.6671], ["O", 0.4423, 0.9846, 0.4302], ["O", 0.4861, 0.5876, 0.2573], ["O", 0.0685, 0.505, 0.2191], ["Ga", 0.0578, 0.6116, 0.3339], ["O", 0.0341, 0.2047, 0.6896], ["Ga", 0.9405, 0.7349, 0.0175], ["O", 0.6505, 0.4703, 0.6608], ["Ga", 0.9269, 0.8198, 0.2781], ["Al", 0.6023, 0.7689, 0.7388], ["O", 0.5002, 0.2866, 0.632], ["Ga", 0.3937, 0.2583, 0.0924], ["Ga", 0.0647, 0.0804, 0.7828], ["O", 0.2865, 0.8482, 0.1256], ["O", 0.0788, 0.6993, 0.7735], ["Ga", 0.7067, 0.0903, 0.4847], ["O", 0.662, 0.4751, 0.9393], ["Al", 0.9106, 0.9541, 0.526], ["Al", 0.5226, 0.4389, 0.249], ["O", 0.2603, 0.6353, 0.1637], ["Al", 0.5755, 0.4685, 0.8071], ["O", 0.8619, 0.4629, 0.0786], ["Ga", 0.3625, 0.359, 0.4092], ["O", 0.8762, 0.0609, 0.1047], ["O", 0.3749, 0.7069, 0.4511], ["O", 0.2536, 0.2966, 0.7255], ["O", 0.3481, 0.4491, 0.545], ["Ga", 0.2339, 0.4791, 0.1995], ["O", 0.7932, 0.8596, 0.2061], ["O", 0.8019, 0.4536, 0.3332], ["Ga", 0.1427, 0.9006, 0.3916], ["O", 0.3937, 0.3746, 0.1997], ["O", 0.1583, 0.185, 0.8827], ["O", 0.5654, 0.8116, 0.2806], ["O", 0.5348, 0.8528, 0.8438], ["Ga", 0.0336, 0.4455, 0.0549], ["O", 0.1526, 0.9536, 0.8021], ["O", 0.216, 0.0064, 0.3062], ["O", 0.3941, 0.0069, 0.9775], ["Al", 0.9739, 0.9925, 0.0035], ["O", 0.4203, 0.4707, 0.7998], ["O", 0.7751, 0.2499, 0.9997], ["Ga", 0.1305, 0.1845, 0.043], ["O", 0.4075, 0.5719, 0.9962], ["O", 0.0225, 0.7905, 0.1457], ["O", 0.5622, 0.8268, 0.5985], ["O", 0.3562, 0.3138, 0.9459], ["Ga", 0.4742, 0.7028, 0.914], ["O", 0.6605, 0.6675, 0.4506], ["Ga", 0.7551, 0.0186, 0.1995], ["Ga", 0.7919, 0.1579, 0.8659], ["O", 0.6681, 0.0494, 0.3336], ["O", 0.6062, 0.076, 0.6101], ["O", 0.4178, 0.0557, 0.2215], ["O", 0.5276, 0.3987, 0.3985]]}, "structure_after_r2scan": {"lattice_angstrom": [[11.517, 0.144, -0.166], [0.144, 11.44, -0.394], [-0.166, -0.394, 11.583]], "sites_fractional": [["Ga", 0.5375, 0.9654, 0.2449], ["O", 0.9791, 0.9239, 0.3945], ["O", 0.9434, 0.0869, 0.8826], ["O", 0.7838, 0.7014, 0.0227], ["Ga", 0.7791, 0.5789, 0.6786], ["Al", 0.0358, 0.5391, 0.8288], ["O", 0.6387, 0.3987, 0.1498], ["Ga", 0.8297, 0.3087, 0.3768], ["Ga", 0.6073, 0.3767, 0.5356], ["Ga", 0.3121, 0.9136, 0.8453], ["Ga", 0.2468, 0.0163, 0.164], ["O", 0.1013, 0.0387, 0.0679], ["O", 0.7831, 0.2266, 0.7199], ["O", 0.3337, 0.2148, 0.4263], ["O", 0.2693, 0.1714, 0.1206], ["Ga", 0.0262, 0.8356, 0.776], ["Ga", 0.9954, 0.4777, 0.5464], ["O", 0.9408, 0.3282, 0.4965], ["Al", 0.8789, 0.2201, 0.1058], ["Ga", 0.377, 0.3655, 0.6722], ["O", 0.6613, 0.0757, 0.8458], ["Ga", 0.7978, 0.5472, 0.9523], ["O", 0.6138, 0.9822, 0.1036], ["O", 0.1499, 0.7508, 0.3249], ["O", 0.9156, 0.6827, 0.354], ["O", 0.867, 0.5572, 0.8108], ["O", 0.5316, 0.7403, 0.0753], ["Ga", 0.3323, 0.1776, 0.8343], ["O", 0.0484, 0.4498, 0.6882], ["O", 0.0162, 0.2793, 0.0908], ["Ga", 0.4756, 0.9953, 0.6246], ["O", 0.3195, 0.7541, 0.8713], ["O", 0.2067, 0.423, 0.0454], ["Ga", 0.8933, 0.2266, 0.609], ["O", 0.2739, 0.6746, 0.6357], ["O", 0.5655, 0.644, 0.8072], ["O", 0.1693, 0.8813, 0.5482], ["O", 0.7162, 0.2681, 0.4767], ["O", 0.825, 0.217, 0.2447], ["Al", 0.3175, 0.4576, 0.9247], ["Ga", 0.5532, 0.0279, 0.9533], ["O", 0.8607, 0.0961, 0.5119], ["O", 0.7256, 0.6282, 0.2376], ["Ga", 0.5954, 0.1912, 0.726], ["Ga", 0.3143, 0.8203, 0.5687], ["Ga", 0.4226, 0.6457, 0.1331], ["Ga", 0.6782, 0.7539, 0.152], ["Al", 0.6351, 0.3229, 0.9916], ["Al", 0.7883, 0.6077, 0.3917], ["Ga", 0.2744, 0.581, 0.4963], ["O", 0.0201, 0.6006, 0.9797], ["O", 0.2063, 0.5274, 0.8403], ["O", 0.447, 0.1221, 0.7351], ["O", 0.7405, 0.7374, 0.6941], ["O", 0.5944, 0.3142, 0.8386], ["O", 0.9552, 0.8559, 0.9242], ["Al", 0.2321, 0.6575, 0.776], ["O", 0.8544, 0.5654, 0.5382], ["O", 0.0283, 0.3919, 0.8881], ["Ga", 0.5166, 0.7027, 0.3775], ["Al", 0.1771, 0.7615, 0.175], ["O", 0.7817, 0.8812, 0.4961], ["O", 0.5476, 0.1984, 0.037], ["O", 0.2823, 0.4857, 0.3489], ["O", 0.3653, 0.9064, 0.6986], ["Al", 0.6915, 0.7942, 0.5599], ["Al", 0.7621, 0.485, 0.1849], ["O", 0.1043, 0.5609, 0.4764], ["Al", 0.3373, 0.0692, 0.3883], ["Ga", 0.1099, 0.3172, 0.7669], ["O", 0.9661, 0.942, 0.6748], ["O", 0.3946, 0.9691, 0.4846], ["O", 0.4947, 0.5848, 0.2601], ["O", 0.0769, 0.5088, 0.2135], ["Ga", 0.0621, 0.6144, 0.3364], ["O", 0.0341, 0.1927, 0.6813], ["Ga", 0.94, 0.7347, 0.0197], ["O", 0.6551, 0.4775, 0.6639], ["Ga", 0.9186, 0.8212, 0.2818], ["Al", 0.6044, 0.7831, 0.762], ["O", 0.5129, 0.2944, 0.6181], ["Ga", 0.4012, 0.2454, 0.0812], ["Ga", 0.061, 0.0686, 0.7715], ["O", 0.2647, 0.8627, 0.1228], ["O", 0.0757, 0.6861, 0.7693], ["Ga", 0.7013, 0.0977, 0.4732], ["O", 0.6564, 0.4822, 0.9453], ["Al", 0.9092, 0.9508, 0.5307], ["Al", 0.5267, 0.433, 0.2482], ["O", 0.2688, 0.637, 0.1621], ["Al", 0.5744, 0.4736, 0.8071], ["O", 0.8652, 0.4697, 0.078], ["Ga", 0.3651, 0.36, 0.4067], ["O", 0.8656, 0.0603, 0.0885], ["O", 0.3807, 0.7079, 0.4564], ["O", 0.2606, 0.2796, 0.7212], ["O", 0.341, 0.4463, 0.5481], ["Ga", 0.2419, 0.4792, 0.1941], ["O", 0.789, 0.8697, 0.2056], ["O", 0.8039, 0.4576, 0.3302], ["Ga", 0.1387, 0.9017, 0.4017], ["O", 0.3991, 0.3703, 0.1913], ["O", 0.1658, 0.1725, 0.8713], ["O", 0.5663, 0.8173, 0.2873], ["O", 0.5462, 0.8644, 0.8811], ["Ga", 0.0364, 0.4458, 0.0512], ["O", 0.1494, 0.9378, 0.816], ["O", 0.2012, 0.0174, 0.3249], ["O", 0.3802, 0.0392, 0.93], ["Al", 0.973, 0.9944, 0.9986], ["O", 0.4196, 0.4656, 0.7939], ["O", 0.7791, 0.2552, 0.9933], ["Ga", 0.1376, 0.1916, 0.0293], ["O", 0.414, 0.5649, 0.9919], ["O", 0.0191, 0.792, 0.1528], ["O", 0.5661, 0.8473, 0.6286], ["O", 0.3621, 0.3046, 0.9386], ["Ga", 0.4727, 0.7093, 0.9235], ["O", 0.6582, 0.6719, 0.4601], ["Ga", 0.7506, 0.0315, 0.1887], ["Ga", 0.798, 0.1573, 0.8586], ["O", 0.6601, 0.0552, 0.3221], ["O", 0.613, 0.077, 0.5945], ["O", 0.4029, 0.043, 0.2504], ["O", 0.5286, 0.4005, 0.3953]]}, "run_times": ["r²SCAN and HSE06 on the channel's crystal in our DFT code (8 atoms): 44 s on 16 vCPUs (Intel Xeon).", "melt, quench and vibrations of the glass with PET-MAD, 6 runs (125 atoms): 1,262 to 3,240 s each on 4 vCPUs (AMD EPYC, Intel Xeon).", "r²SCAN relaxation of the glass in our DFT code, 6 runs (125 atoms): 113 to 561 s each on 16 vCPUs (AMD EPYC, Intel Xeon).", "levels of the glass in our DFT code, once with HSE06 and twice with dielectric-dependent PBE0, 6 runs (125 atoms): 274 to 1,217 s each on 16 vCPUs (AMD EPYC, Intel Xeon).", "melt and quench of the insulator on the channel with PET-MAD, 10 runs (254 atoms): 747 to 1,841 s each on 16 vCPUs (AMD EPYC, Intel Xeon).", "r²SCAN relaxation of the stack in our DFT code, 10 runs (254 atoms): 224 to 431 s each on 16 vCPUs (AMD EPYC, Intel Xeon)."]}